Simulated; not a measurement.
{"formula": "C23H12OS2", "space_group": "C2", "property": "Bader charges", "method": {"name": "r²SCAN+rVV10, with Bader's analysis of the density", "program": "our DFT code", "known_error": "In our tests on over 100 crystals, our DFT code's and VASP's mean charges of an element differed by 0.01 e in the median, and by about 0.3 e at most, in perchlorates, where our DFT code's match a calculation with all the electrons."}, "notes": ["Sites are numbered by element in the order of the structure's list, and are given only where an element's atoms differ by 0.05 e or more.", "A Bader charge is not an oxidation state: in a salt it's usually smaller, and in an alloy it also counts how the atoms share the space.", "Our own script averages the atoms' charges, and gives any maximum of the density on a bond between two like atoms of a non-metal or metalloid to those atoms."], "caution": "The crystal's structure or ground state is in some doubt; see the notes after the results.", "structure": {"cell": {"a": 39.866, "b": 3.807, "c": 10.13, "beta": 90.46}, "sites": [["C", "4c", 0.0139, 0.0092, 0.2709], ["C", "4c", 0.0325, 0.9824, 0.1579], ["C", "4c", 0.0639, 0.824, 0.1792], ["C", "4c", 0.0639, 0.4629, 0.8215], ["C", "4c", 0.0662, 0.5216, 0.6845], ["C", "4c", 0.0698, 0.7279, 0.3097], ["C", "4c", 0.0892, 0.3042, 0.8935], ["C", "4c", 0.0951, 0.4216, 0.6195], ["C", "4c", 0.0988, 0.5604, 0.3632], ["C", "4c", 0.1075, 0.4433, 0.4862], ["C", "4c", 0.1188, 0.1932, 0.8305], ["C", "4c", 0.1211, 0.2574, 0.6946], ["C", "4c", 0.1288, 0.4779, 0.2769], ["C", "4c", 0.142, 0.2845, 0.4849], ["C", "4c", 0.1465, 0.025, 0.8917], ["C", "4c", 0.1495, 0.1667, 0.6177], ["C", "4c", 0.1555, 0.3055, 0.3614], ["C", "4c", 0.1741, 0.9335, 0.8176], ["C", "4c", 0.1761, 0, 0.681], ["C", "4c", 0.1873, 0.2115, 0.3073], ["C", "4c", 0.1984, 0.2605, 0.1789], ["C", "4c", 0.2316, 0.1485, 0.1598], ["C", "4c", 0.2462, 0.0141, 0.272], ["H", "4c", 0.0106, 0.1234, 0.7162], ["H", "4c", 0.024, 0.0786, 0.0627], ["H", "4c", 0.0413, 0.5503, 0.8715], ["H", "4c", 0.0455, 0.647, 0.6337], ["H", "4c", 0.0822, 0.7766, 0.1036], ["H", "4c", 0.0868, 0.2683, 0.999], ["H", "4c", 0.1457, 0.9653, 0.9962], ["H", "4c", 0.1828, 0.3782, 0.1035], ["H", "4c", 0.195, 0.8024, 0.8658], ["H", "4c", 0.1982, 0.9161, 0.6287], ["H", "4c", 0.229, 0.404, 0.7151], ["H", "4c", 0.2445, 0.1657, 0.0662], ["O", "4c", 0.1309, 0.5392, 0.1598], ["S", "4c", 0.0351, 0.8412, 0.4035], ["S", "4c", 0.2192, 0.0234, 0.4015]], "relaxed_in": "r²SCAN+rVV10", "starting_structure": "a measured one from the Crystallography Open Database"}, "values": {"mean_charges_e": {"C": -0.01, "H": 0.08, "O": -1.18, "S": 0.25}, "charges_of_unlike_sites_e": {"C1": -0.29, "C2": 0.0, "C3": -0.01, "C4": -0.04, "C5": -0.03, "C6": -0.19, "C7": -0.03, "C8": -0.01, "C9": 0.0, "C10": -0.03, "C11": 0.01, "C12": -0.03, "C13": 1.06, "C14": -0.04, "C15": -0.03, "C16": -0.01, "C17": 0.0, "C18": -0.03, "C19": -0.03, "C20": -0.2, "C21": 0.0, "C22": 0.0, "C23": -0.29, "H1": 0.11, "H2": 0.05, "H3": 0.04, "H4": 0.06, "H5": 0.11, "H6": 0.07, "H7": 0.1, "H8": 0.11, "H9": 0.04, "H10": 0.06, "H11": 0.11, "H12": 0.05}, "mean_basin_volumes_Å3": {"C": 10.5, "H": 6.4, "O": 17.0, "S": 23.6}}, "ground_state": {"method": "r²SCAN+rVV10", "program": "our DFT code", "energy_above_hull_meV_per_atom": 226, "magnetic_order": "none"}, "notes_on_the_results": {"notes": ["The remaining notes are on the crystal's structure and ground state.", "Its volume ends 6% smaller than in the measured structure from which it began. The calculation leaves out thermal and zero-point expansion.", "In our tests on crystals of molecules, so narrow a gap in r²SCAN+rVV10 was typically 25 to 40% narrower than HSE06's, which may itself be too narrow."]}, "run_times": {"this_property": ["Our DFT code, r²SCAN+rVV10 single point with Bader charges (76 atoms, 75 k-points): 1.7 min on 16 vCPUs (Intel Xeon)."]}}